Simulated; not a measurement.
{"material": "amorphous Zr₂Al₂O₇", "defect": "Cl in place of O", "method": "These results are calculated by density functional theory, in the hybrid HSE06 unless a key names another functional. The film is modelled by 6 periodic cells, with no surface, which were chosen from 8 for a low energy and a wide gap. First the learned potential PET-MAD-S 1.6 quenched them from the melt at about 60 K/ps, with springs to keep hot anions from pairing. r²SCAN then aged each by keeping whichever of over 100 local disturbances lowered it, and r²SCAN+rVV10 relaxed it to zero stress. Plain r²SCAN then relaxed its atoms once more. Each site is a random O atom of a cell. The film only relaxes about the defect, and isn't melted or annealed with it, so an impurity that was there during growth may be bonded otherwise. Our plane-wave PAW DFT code relaxed each charge at fixed volume and spin, first in r²SCAN (500 eV) from distorted starts and from the neighbouring charges' structures, and then in HSE06 (450 eV) from the best of those, at Γ. Spin–orbit coupling and zero-point motion are left out. Charged cells have Kumagai and Oba's correction, and vertical levels that of Gake et al., both in our own code, with the film's dielectric constants from perturbation theory in r²SCAN, at Γ in one to three of its cells.", "known_error": "In our tests, mostly on vacancies, H and main-group guests in oxides and nitrides, a site's thermodynamic level in HSE06 moved by 0.05 eV in VASP at the same structures (root mean square), by 0.2 in a cell four times as large, and by 0.2 with 60% more starts, which moved a mean of six sites by 0.1. Most hardly moved, and a few by 1 eV or more. Those starts moved HSE06's vertical levels by 0.4 eV, and formation energies in both HSE06 and r²SCAN by 0.2, apart from two sites in Si₃N₄. Where we compared them, HSE06's gaps of such cells lay from about 1.5 eV under measured ones (SiO₂ and AlN) to about 1 over (Nb₂O₅), so whether a level near an edge is in a real film's gap isn't settled.", "check_against_measurements": "In HSE06, eleven vertical levels in amorphous oxides were 0.9 eV from measured absorption, photoemission and detrapping energies (root mean square), which misses our bar of 0.6, though an absorption also has the attraction that these leave out. The error in a change was 1.2 eV, against 2.1 for predicting none. HSE06's thermodynamic levels in two silicate glasses failed against redox potentials in melts: under 80% of pairs were in order, and changes were worse than predicting none. A melt compensates each charge and these cells don't, and the errors follow the defect's charge, by about 1 eV for each unit.", "definitions": "A level is the Fermi level at which two relaxed charges are equal in energy, whatever barrier lies between them. A vertical level keeps the atoms of its first charge, and has no attraction between electron and hole. Each method's edges are its own highest filled and lowest empty levels of the same cell with nothing added. They can be tail states, and they and the film's own traps can lie on the miscoordinated atoms that a fast quench leaves. U is the level at which a charge gains an electron less that at which it loses one. It is given only at sites where every carrier is on or beside the defect, so its mean needn't be the difference of the mean levels. A carrier counts as spread if under about half of it lies in a sphere of 15 atoms' volume. So small a cell can't hold a shallow, hydrogen-like state. A state with no unpaired electron is spin-restricted. Each method has its own state of each charge, which is the lowest that it found, except that one with a spread carrier has to be 0.7 eV lower to count, and one with a carrier trapped elsewhere 0.5 eV. Charges that weren't tried can be lower, as the film itself can trap further carriers. A bond is any contact within 0.45 Å of the covalent radii's sum that no third atom bridges at over 80°. Formation energies have the Fermi level at the method's own valence edge, and exchange atoms with Cl₂ molecules and O₂ molecules. They leave out what the glass itself gained, where undoing the defect shows a gain.", "charges_tried": ["+1", "0", "−1"], "sites": 6, "levels": [{"charges": "+1/0", "above_valence_edge_in_hse06_ev": {"mean": 4.31, "standard_deviation": 0.33, "sites": 6}, "below_conduction_edge_in_hse06_ev": {"mean": 0.96, "standard_deviation": 0.22, "sites": 6}, "above_valence_edge_by_site_in_hse06_ev": [4.42, 4.49, 3.79, 4.5, 4.04, 4.64], "above_valence_edge_where_all_carriers_are_on_or_beside_the_defect_in_hse06_ev": {"mean": 4.42, "sites": 1}, "above_valence_edge_in_r2scan_ev": {"mean": 3.54, "standard_deviation": 0.38, "sites": 6}, "notes_on_hse06": ["At 5 of the 6 sites a carrier lies mainly on the film's atoms beyond the defect's first neighbours at charge 0, in a trap that the film has anyway or that the defect made.", "At 1 of the 6 sites the spin changes on the atoms beside the Cl, and hardly on the Cl itself."]}, {"charges": "0/−1", "above_valence_edge_in_hse06_ev": {"mean": 4.42, "standard_deviation": 0.18, "sites": 6}, "below_conduction_edge_in_hse06_ev": {"mean": 0.85, "standard_deviation": 0.3, "sites": 6}, "above_valence_edge_by_site_in_hse06_ev": [4.66, 4.37, 4.43, 4.56, 4.41, 4.12], "above_valence_edge_where_all_carriers_are_on_or_beside_the_defect_in_hse06_ev": {"mean": 4.66, "sites": 1}, "above_valence_edge_in_r2scan_ev": {"mean": 3.62, "standard_deviation": 0.3, "sites": 6}, "notes_on_hse06": ["At 4 of the 6 sites a carrier lies mainly on the film's atoms beyond the defect's first neighbours at charge 0 and −1, in a trap that the film has anyway or that the defect made.", "At 1 of the 6 sites the spin changes on the atoms beside the Cl, and hardly on the Cl itself.", "At 1 of the 6 sites a carrier lies mainly on the film's atoms beyond the defect's first neighbours at charge 0, in a trap that the film has anyway or that the defect made."]}, {"charges": "+1/−1", "above_valence_edge_in_hse06_ev": {"mean": 4.37, "standard_deviation": 0.17, "sites": 6}, "below_conduction_edge_in_hse06_ev": {"mean": 0.9, "standard_deviation": 0.17, "sites": 6}, "above_valence_edge_by_site_in_hse06_ev": [4.54, 4.43, 4.11, 4.53, 4.22, 4.38], "above_valence_edge_where_all_carriers_are_on_or_beside_the_defect_in_hse06_ev": {"mean": 4.32, "standard_deviation": 0.3, "sites": 2}, "above_valence_edge_in_r2scan_ev": {"mean": 3.58, "standard_deviation": 0.15, "sites": 6}, "notes_on_hse06": ["At 4 of the 6 sites a carrier lies mainly on the film's atoms beyond the defect's first neighbours at charge −1, in a trap that the film has anyway or that the defect made."]}], "vertical_levels": [{"from_charge": "+1", "to_charge": "0", "above_valence_edge_in_hse06_ev": {"mean": 5.55, "sites": 1}, "below_conduction_edge_in_hse06_ev": {"mean": -0.01, "sites": 1}, "above_valence_edge_by_site_in_hse06_ev": [5.55, null, null, null, null, null], "notes_on_hse06": ["At 1 of the 6 sites it lies within the conduction band.", "At 5 of the 6 sites there is no value, as a carrier lay away from the defect, the orbital nearest the gap wasn't the defect's, the changed state wasn't found on it, or a calculation failed. The mean leaves such sites out."]}, {"from_charge": "0", "to_charge": "+1", "above_valence_edge_in_hse06_ev": {"mean": 2.86, "sites": 1}, "below_conduction_edge_in_hse06_ev": {"mean": 2.68, "sites": 1}, "above_valence_edge_by_site_in_hse06_ev": [2.86, null, null, null, null, null], "notes_on_hse06": ["At 5 of the 6 sites there is no value, as a carrier lay away from the defect, the orbital nearest the gap wasn't the defect's, the changed state wasn't found on it, or a calculation failed. The mean leaves such sites out."]}, {"from_charge": "−1", "to_charge": "0", "above_valence_edge_in_hse06_ev": {"mean": 3.79, "sites": 1}, "below_conduction_edge_in_hse06_ev": {"mean": 1.75, "sites": 1}, "above_valence_edge_by_site_in_hse06_ev": [3.79, null, null, null, null, null], "notes_on_hse06": ["At 5 of the 6 sites there is no value, as a carrier lay away from the defect, the orbital nearest the gap wasn't the defect's, the changed state wasn't found on it, or a calculation failed. The mean leaves such sites out."]}], "u_by_charge_in_hse06_ev": {"0": {"mean": 0.24, "sites": 1}}, "states_in_hse06": [{"charge": "+1", "sites_where_it_is_the_lowest_of_the_charges_tried_somewhere_in_the_gap": 6, "sites_by_unpaired_electrons": {"0": 6}, "bonds_of_the_added_Cl": {"Zr": {"mean_number": 1.8, "mean_length_angstrom": 2.7}, "Al": {"mean_number": 1.5, "mean_length_angstrom": 2.38}}, "formation_energy_in_hse06_ev": {"mean": 0.13, "standard_deviation": 0.84, "sites": 6}, "formation_energy_in_r2scan_ev": {"mean": 0.95, "standard_deviation": 0.88, "sites": 6}}, {"charge": "0", "sites_by_where_its_carriers_lie": {"some trapped elsewhere in the film": 5, "on or beside the defect": 1}, "sites_where_it_is_the_lowest_of_the_charges_tried_somewhere_in_the_gap": 4, "sites_by_unpaired_electrons": {"1": 6}, "sites_by_element_with_most_spin": {"Zr": 6}, "the_guests_spin_and_bonds_are_of": "the 1 of these sites with no carrier elsewhere", "spin_on_the_added_Cl_where_the_state_has_unpaired_electrons": {"mean": 0.01, "sites": 1}, "bonds_of_the_added_Cl": {"Zr": {"mean_number": 3.0, "mean_length_angstrom": 2.5}}, "formation_energy_in_hse06_ev": {"mean": 4.44, "standard_deviation": 1.01, "sites": 6}, "formation_energy_in_r2scan_ev": {"mean": 4.49, "standard_deviation": 1.12, "sites": 6}}, {"charge": "−1", "sites_by_where_its_carriers_lie": {"some trapped elsewhere in the film": 4, "on or beside the defect": 2}, "sites_where_it_is_the_lowest_of_the_charges_tried_somewhere_in_the_gap": 6, "sites_by_unpaired_electrons": {"0": 5, "2": 1}, "sites_by_element_with_most_spin": {"Zr": 1}, "the_guests_spin_and_bonds_are_of": "the 2 of these sites with no carrier elsewhere", "bonds_of_the_added_Cl": {"Zr": {"mean_number": 3.5, "mean_length_angstrom": 2.75}, "Al": {"mean_number": 0.5, "mean_length_angstrom": 2.62}}, "formation_energy_in_hse06_ev": {"mean": 8.86, "standard_deviation": 0.95, "sites": 6}, "formation_energy_in_r2scan_ev": {"mean": 8.11, "standard_deviation": 1.0, "sites": 6}}], "film": {"cells": 6, "atoms_in_a_cell": {"Al": 20, "O": 70, "Zr": 20}, "atoms_of_all_its_cells_by_number_of_bonds_in_r2scan": {"Al": {"4": 47, "5": 56, "6": 17}, "O": {"2": 7, "3": 295, "4": 111, "5": 7}, "Zr": {"5": 6, "6": 38, "7": 58, "8": 18}}, "density_in_r2scan_rvv10_g_per_cm3": 4.6, "static_dielectric_constant_in_r2scan": 15.85, "electronic_dielectric_constant_in_r2scan": 3.96, "gap_in_hse06_ev": 5.27, "gap_in_r2scan_ev": 4.08, "cells_found_to_trap_one_hole_stably_with_nothing_added_in_hse06": "6 of 6", "level_of_that_hole_above_valence_edge_in_hse06_ev": {"mean": 0.92, "standard_deviation": 0.11, "sites": 6}, "cells_found_to_trap_one_electron_stably_with_nothing_added_in_hse06": "6 of 6", "level_of_that_electron_above_valence_edge_in_hse06_ev": {"mean": 4.69, "standard_deviation": 0.18, "sites": 6}}, "run_times": ["a batch of r²SCAN relaxations in our DFT code, 94 runs (110 atoms): 10 to 801 s each on 16 vCPUs (AMD EPYC).", "a batch of HSE06 relaxations in our DFT code, 36 runs (2 to 110 atoms): 10 to 869 s each on 16 vCPUs (AMD EPYC).", "a batch of HSE06 single points in our DFT code, 2 runs (110 atoms): 68 to 226 s each on 16 vCPUs (AMD EPYC)."]}